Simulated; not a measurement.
{"formula": "Sr2CuFeO6", "space_group": "P4/mmm", "property": "magnetic ground state among collinear orders", "method": {"name": "r²SCAN+U (U = 2.5 eV on Fe)", "program": "dft", "known_error": "On oxides and halides with a U in our tests, it told rightly whether a magnet has a net moment or is an antiferromagnet in 158 of 184, missed measured ordered moments by 0.3 μB on average, and gave an order to 10 of 11 that really have none. Its competing phases and elements may have used any of our builds. Put on one zero, their energies agreed within 0.13 meV per atom in nine of ten, but about one magnetic run in fifty ended in another state."}, "notes": ["The moments are spins alone, and a site's is that within a sphere whose radius is about 0.4 of its atom's shortest bond.", "A label such as O1 counts that element's sites, in the structure's order."], "caution": "Some of these results are doubtful; see the notes after them.", "values": {"magnetic_order": "antiferromagnetic", "kind_of_order_is_decided_in_this_method": true, "net_moment_μB_per_formula_unit": 0.0, "site_moments_μB": {"Fe": [3.37, -3.37], "O1": [0.06, -0.06]}, "list_of_orders": [{"order": "the ground state's order (spins opposed in none of the Fe–Fe pairs at 3.84 Å and all at 7.64 Å)", "energy_meV_per_magnetic_atom": -40}, {"order": "parallel spins", "energy_meV_per_magnetic_atom": 0}, {"order": "spins opposed in half of the Fe–Fe pairs at 3.84 Å and all at 7.64 Å", "energy_meV_per_magnetic_atom": 73}, {"order": "spins opposed in half of the Fe–Fe pairs at 3.84 Å and none at 7.64 Å", "energy_meV_per_magnetic_atom": 121}, {"order": "spins opposed in all of the Fe–Fe pairs at 3.84 Å and all at 7.64 Å", "energy_meV_per_magnetic_atom": 239}]}, "structure": {"cell": {"a": 3.836, "c": 7.667}, "sites": [["Sr", "2g", 0, 0, 0.2424], ["Cu", "1c", 0.5, 0.5, 0], ["Fe", "1d", 0.5, 0.5, 0.5], ["O", "2e", 0, 0.5, 0.5], ["O", "2f", 0, 0.5, 0], ["O", "2h", 0.5, 0.5, 0.2519]], "relaxed_in": "r²SCAN+U (U = 2.5 eV on Fe)", "starting_structure": "a calculated one, made by putting other elements into a structure from the Materials Project or the Crystallography Open Database and relaxing it with the learned potential PET-OMat"}, "ground_state": {"method": "r²SCAN+U", "program": "dft", "energy_above_hull_meV_per_atom": 62}, "notes_on_the_results": {"notes": ["By their coarse meshes of k-points, the list's energies can be several meV off.", "Spins are parallel out to 5.42 Å, and opposed in 1/3 of the Fe–Fe pairs at 7.67 Å and in half at 8.57 Å. The spins form alternating (001) layers, 7.7 Å apart. The pairs that O bridges at over 140° are Fe–O–Fe at 3.84 Å (180°), all parallel.", "This is the lowest state found from 14 collinear starts. The list's distances and energies, per Fe, are from rougher runs with fewer k-points, on the structure relaxed from parallel spins. With the two compared states relaxed and with the full k-points, this state lies 35 meV per Fe below parallel spins. The list leaves out further states, from +264 up.", "The electrons with a U may settle in several states, and this is the lowest that a search found in this cell.", "The crystal comes out as a metal with its U, which suits insulators: a U favours moments, and an order of charges or orbitals that would open a gap can be missed."]}}